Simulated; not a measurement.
{"formula": "BaSeO3", "space_group": "P2_1/c", "property": "band gap", "method": {"name": "HSE06, without phonons or spin–orbit coupling, but for the values that name the coupling", "program": "dft", "known_error": "In our tests on crystals other than halides to which it gave 4 to 6 eV, HSE06 missed 14 measured band gaps by 0.4 eV on average, nearly always too narrow, and 28 edges of absorption by as much, either way."}, "notes": ["Coordinates of k are in the reciprocal axes of the conventional cell."], "caution": "The crystal's structure or ground state is in some doubt; see the notes after the results.", "values": {"band_gap_eV": 5.6, "gap_type": "direct", "valence_top_at": "zone-boundary point k = (0.5, 0, 0)", "conduction_bottom_at": "zone-boundary point k = (0.5, 0, 0)", "least_direct_gap_eV": 5.6, "band_gap_with_spin_orbit_eV": 5.6}, "structure": {"cell": {"a": 6.989, "b": 7.444, "c": 8.956, "beta": 128.08}, "sites": [["Ba", "4e", 0.1488, 0.146, 0.3723], ["Se", "4e", 0.3501, 0.6696, 0.6099], ["O", "4e", 0.1092, 0.6834, 0.9907], ["O", "4e", 0.2275, 0.0093, 0.9633], ["O", "4e", 0.3667, 0.6092, 0.8002]], "relaxed_in": "r²SCAN", "starting_structure": "a calculated one from the Alexandria database"}, "ground_state": {"method": "r²SCAN", "program": "dft", "energy_above_hull_meV_per_atom": 40, "band_gap_eV": 4.63, "magnetic_order": "none"}, "notes_on_the_results": {"notes": ["The valence bands are as high at a point near k = (0.5, 0, −0.33), to within 0.01 eV.", "Spin–orbit coupling doesn't change the gap in r²SCAN on this structure, and so is taken not to change HSE06's.", "The remaining notes are on the crystal's structure and ground state.", "The crystal lies 40 meV per atom above another structure of this formula, one from the Materials Project in space group P2_1/m."]}, "run_times": {"this_property": ["HSE06 single point with band energies (20 atoms, 20 k-points, bands at 7 k-points): 21 s on 16 vCPUs (AMD EPYC).", "r²SCAN+SOC single point with band energies (20 atoms, 30 k-points, with a search for the band edges over many further k-points): 28 s on 16 vCPUs (AMD EPYC).", "Together these used 13 vCPU-minutes.", "Of these, the runs added for a study of the band edges with spin–orbit coupling (methods run: r²SCAN+SOC) used 7.5 vCPU-minutes.", "A calculation may also rest on runs that weren't added for it."]}}